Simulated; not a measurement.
{"fragment": "SiClF3", "formula": "SiClF3", "face": "C54-TiSi₂(131)", "about": "Part of a network of reactions for the thermal atomic layer deposition of TiSi2 on itself. The slab was cut from the crystal at rev-vdW-DF2's lattice (a = 4.805, b = 8.267, c = 8.541 Å), and is 7.5 Å thick, with its lowest 50% of atoms held and Si and Ti outermost. In rev-vdW-DF2 its surface energy is 10% above that of the lowest face that was tried, (111), at chemical potentials midway between those of the film's equilibria with its two neighbouring solids. In rev-vdW-DF2's tests of this slab with Cl, CO and an adatom, a finer k-mesh than the energies' moved an energy of adsorption by up to 0.01 eV (0.8%), a wider cell (where the site was the same) by 0.008 eV (0.5%), and more held layers by 0.01 eV (0.7%), where the percentages are of those energies' mean size. By rev-vdW-DF2's static energies this ending would take up more Si even at the film's Si-poor limit, so a lone fragment here binds to a face that would probably be partly covered. The film is taken to be this form of the crystal, though it may grow in another, or be amorphous.", "method": "Plane-wave PAW DFT. rev-vdW-DF2 made the structures and vibrations, from starts that learned potentials proposed, and r²SCAN+rVV10, optB88-vdW and RPBE are single points on those structures. optB88-vdW is close kin to rev-vdW-DF2, so their agreement shows little, and RPBE has no dispersion, so it binds large fragments too weakly. A star marks what is adsorbed. Each fragment is alone in its cell on a clean face, where a film that grows is crowded and rough. Energies are electronic, with no zero-point energy unless they say so. The slab is Ti24Si48, with its lowest 36 atoms held, in a cell of 1.11 nm² by 25 Å, with a dipole correction. Its k-mesh is 2×2 shifted for structures and 3×3 shifted for energies, which are extrapolated from a Gaussian smearing of 0.2 eV. Each energy had a search for lower electronic states. rev-vdW-DF2's also tested for a magnet, and the other methods have spin only where it found one. Free molecules and solids were relaxed in rev-vdW-DF2 too, in cells and meshes of their own, and each method has one cutoff for them and the slab. Atoms count as bonded within 1.22 times the sum of their covalent radii plus 0.1 Å, and hollows of different stacking aren't told apart. Wavenumbers are with the slab held still, so by the reduced mass the stretch of a bond to one of its atoms is too low, by up to about half where that atom is much the lighter.", "search": "The learned potential PET-MAD relaxed 112 starts, which were made by bringing the free molecule down onto the face, so a form that lies behind a barrier isn't among them. It then tried 96 changes to the lowest. Another learned potential relaxed 144 more starts. DFT relaxed 5 of the proposed structures.", "known_errors": ["Against 9 binding energies of H, O and small molecules on Ru, Rh and Ir, derived from measurements, the mean absolute error was 0.33 eV (29% of the mean size) in rev-vdW-DF2, 0.49 (43%) in r²SCAN+rVV10, 0.33 (29%) in optB88-vdW and 0.29 (25%) in RPBE. In rev-vdW-DF2, all of them were too strong. RPBE's error is mostly that of NH₃ and two alkanes, which it binds too weakly or not at all. In rev-vdW-DF2, 7 differences between them of over 0.2 eV (0.61 on average) were 25% off, and 100% had the right sign. So rev-vdW-DF2 missed our pass mark (0.2 eV and 25%, with differences under 50% off and 85% right in sign). Trends between faces are barely tested. No measured case had a halogen, a precursor or a large ligand, or was on Mo or a compound.", "A random 75 early fragments were searched again, about three times as hard and from another seed. In rev-vdW-DF2 that found a state over 0.1 eV lower (3% of a mean formation energy) in 6 of them, by at most 0.8 eV. The larger ones among them had had about 50 to 65 starts on PET-MAD, where later ones have 112."], "first_starts_that_became_something_else_on_PET-MAD": {"SiF3* + Cl*": 1}, "adsorption_energy_eV": {"reaction": "SiClF3(g) → SiClF3*", "rev-vdW-DF2": -0.6, "r²SCAN+rVV10": -0.72, "optB88-vdW": -0.69, "RPBE": -0.03, "range": "0.69 eV, 135% of their mean size (0.12 eV without RPBE)", "signs": "too near zero to tell"}, "formation_energy_eV": {"reaction": "3 HF(g) + SiH4(g) + HCl(g) → SiClF3* + 4 H2(g)", "rev-vdW-DF2": -5.24, "r²SCAN+rVV10": -5.69, "optB88-vdW": -5.51, "RPBE": -4.19, "range": "1.50 eV, 29% of their mean size (0.45 eV without RPBE)", "signs": "agree"}, "desorption": {"about": "Whole, by detailed balance with an ideal gas, assuming that every collision sticks with no barrier, on 15 sites a nm². It may react sooner. The adsorbate's atoms vibrate harmonically on a rigid slab, with imaginary modes and those under 50 cm⁻¹ raised to that, which understates the entropy of what is loosely bound.", "°C": [200, 300, 400], "rev-vdW-DF2_zero_point_change_on_adsorbing_eV": 0.02, "free_energy_of_adsorption_at_10_Pa_eV": {"rev-vdW-DF2": [0.6, 0.84, 1.07], "r²SCAN+rVV10": [0.49, 0.72, 0.96], "optB88-vdW": [0.51, 0.75, 0.98]}, "log10_rate_constant_per_s": {"rev-vdW-DF2": [10.3, 11.2, 11.8], "r²SCAN+rVV10": [9.0, 10.2, 10.9], "optB88-vdW": [9.3, 10.4, 11.1], "range": [1.3, 1.0, 0.9]}, "unbound_at_this_structure_or_too_weakly_bound_for_a_rate_in": ["RPBE"]}, "in_rev-vdW-DF2": {"bonded": "F to 1 Ti", "bonds_to_the_slab_Å": {"F3–Ti(s)": [2.26]}, "own_bonds_Å": {"F1–Si2": 1.57, "Si2–F3": 1.62, "Si2–F4": 1.57, "Si2–Cl5": 1.99}, "bader_charge_e": -0.07, "bader_charges_e": {"F1": -0.85, "Si2": 3.21, "F3": -0.87, "F4": -0.83, "Cl5": -0.73}, "work_function_eV": {"clean": 4.38, "with_it": 4.04}, "d_band_centre_of_the_bonded_atoms_when_clean_eV": 0.95, "largest_move_of_a_slab_atom_Å": 0.05, "wavenumbers_cm-1": "17 26 32 55 67 107 209 212 305 321 345 570 793 905 972", "poses_and_their_eV_above_it_on_the_structures_mesh": [["F to 1 Ti", 0.0], ["F to 1 Ti; Cl to 1 Ti", 0.02], ["F to 1 Ti", 0.02], ["F to 1 Ti", 0.06]], "structure_Å": "F1 0.00 0.00 3.01; Si2 -1.45 -0.53 3.33; F3 -1.83 -1.62 2.21; F4 -1.40 -1.34 4.68; Cl5 -2.82 0.92 3.38; Ti(s) -2.01 -1.94 -0.02"}, "run_times": ["a search for a fragment's poses with the learned potential PET-MAD (77 atoms): 301 s on 16 vCPUs (AMD EPYC).", "relaxations with a learned potential, and not DFT (77 atoms): 21 s on one shared H100.", "rev-vdW-DF2 relaxation of a slab, 6 runs (72 to 77 atoms): 31 to 275 s each on 16 vCPUs (AMD EPYC, Intel Xeon).", "rev-vdW-DF2 single point on a slab, with a search for lower electronic states, 4 runs (72 to 77 atoms): 14 to 356 s each on 16 vCPUs (AMD EPYC).", "r²SCAN+rVV10 single point on a slab, with a search for lower electronic states, 2 runs (72 to 77 atoms): 104 to 114 s each on 16 vCPUs (AMD EPYC).", "optB88-vdW single point on a slab, with a search for lower electronic states, 2 runs (72 to 77 atoms): 31 to 74 s each on 16 vCPUs (AMD EPYC, Intel Xeon).", "RPBE single point on a slab, with a search for lower electronic states, 2 runs (72 to 77 atoms): 24 to 40 s each on 16 vCPUs (AMD EPYC, Intel Xeon).", "rev-vdW-DF2 force constants of an adsorbate by finite differences in the DFT code (77 atoms): 436 s on 16 vCPUs (AMD EPYC)."]}